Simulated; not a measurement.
{"formula": "Sc6IrGa5", "space_group": "Cmmm", "property": "Bader charges", "method": {"name": "r²SCAN, with Bader's analysis of the density", "program": "our DFT code", "known_error": "In our tests on over 100 crystals, our DFT code's and VASP's mean charges of an element differed by 0.01 e in the median, and by about 0.3 e at most, in perchlorates, where our DFT code's match a calculation with all the electrons."}, "notes": ["Sites are numbered by element in the order of the structure's list, and are given only where an element's atoms differ by 0.05 e or more.", "A Bader charge is not an oxidation state: in a salt it's usually smaller, and in an alloy it also counts how the atoms share the space.", "Our own script averages the atoms' charges, and gives any maximum of the density on a bond between two like atoms of a non-metal or metalloid to those atoms.", "Electrons between the atoms, as in an electride, count as an atom's unless the density has a maximum there.", "The values leave out spin–orbit coupling."], "structure": {"cell": {"a": 4.704, "b": 14.105, "c": 6.598}, "sites": [["Sc", "4k", 0, 0, 0.2481], ["Sc", "8n", 0, 0.3368, 0.2455], ["Ir", "2b", 0.5, 0, 0], ["Ga", "2c", 0.5, 0, 0.5], ["Ga", "4i", 0, 0.1658, 0], ["Ga", "4j", 0, 0.1706, 0.5]], "relaxed_in": "r²SCAN", "starting_structure": "a calculated one from the Alexandria database"}, "values": {"mean_charges_e": {"Sc": 1.45, "Ir": -2.35, "Ga": -1.27}, "charges_of_unlike_sites_e": {"Ga1": -1.25, "Ga2": -1.2, "Ga3": -1.34}, "mean_basin_volumes_Å3": {"Sc": 11.6, "Ir": 29.5, "Ga": 24.0}}, "ground_state": {"method": "r²SCAN", "program": "our DFT code", "energy_above_hull_meV_per_atom": 35, "magnetic_order": "none"}, "run_times": {"this_property": ["Our DFT code, r²SCAN single point with Bader charges (12 atoms, 432 k-points): 14 s on 16 vCPUs (AMD EPYC)."]}}